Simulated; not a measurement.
{"formula": "BiZn2O2(PO4)", "space_group": "Pnma", "property": "band gap", "method": {"name": "HSE06, without phonons or spin–orbit coupling, but for the values that name the coupling", "program": "dft", "known_error": "In our tests on 56 compounds of Tl, Pb or Bi, HSE06 without spin–orbit coupling missed the measured gap by 0.5 eV on average, and was usually too wide."}, "notes": ["HSE06's band edges were sought on its k-mesh, at points where the ground state's bands lie at or near their edges, and where its own levels pointed to a narrower gap. So a place that symmetry doesn't fix is usually taken from those bands, and is only rough.", "The change that spin–orbit coupling makes to the gap is from HSE06 made self-consistent with it.", "HSE06's band edges weren't searched for again with the coupling, so its gap with that may really be narrower.", "In our tests on 16 gaps under 4 eV, HSE06 with the coupling was 0.2 eV narrower than measured on average, and it can be 1 eV narrower in an ionic crystal.", "Coordinates of k are in the reciprocal axes of the conventional cell."], "caution": "The crystal's structure or ground state is in some doubt; see the notes after the results.", "values": {"band_gap_eV": 4.55, "gap_type": "indirect", "valence_top_at": "Γ", "conduction_bottom_at": "zone-boundary point k = (0, 0, 0.5)", "least_direct_gap_eV": 4.67, "least_direct_gap_at": "near k = (0, 0, 0.42)", "band_gap_with_spin_orbit_eV": 4.22, "least_direct_gap_with_spin_orbit_eV": 4.32}, "structure": {"cell": {"a": 11.909, "b": 5.282, "c": 7.805}, "sites": [["Bi", "4c", 0.0994, 0.25, 0.0137], ["Zn", "4c", 0.3983, 0.25, 0.1938], ["Zn", "4c", 0.4083, 0.25, 0.7996], ["P", "4c", 0.1984, 0.25, 0.4744], ["O", "4c", 0.2449, 0.25, 0.2907], ["O", "4c", 0.293, 0.25, 0.6062], ["O", "8d", 0.0057, 0.5027, 0.8277], ["O", "8d", 0.1259, 0.0067, 0.494]], "relaxed_in": "r²SCAN", "starting_structure": "a calculated one from the Materials Project"}, "ground_state": {"method": "r²SCAN", "program": "dft", "energy_above_hull_meV_per_atom": 11, "band_gap_eV": 3.41, "band_gap_with_spin_orbit_eV": 3.08, "magnetic_order": "none"}, "notes_on_the_results": {"notes": ["The remaining notes are on the crystal's structure and ground state.", "The ground state's band edges weren't searched for again with spin–orbit coupling, so its gap with that may be too wide."]}, "run_times": {"this_property": ["HSE06 single point with band energies, 2 runs (40 atoms, 18 k-points): 59 s (bands at 4 k-points) and 97 s (bands at 2 k-points) on 16 vCPUs (AMD EPYC).", "HSE06+SOC single point with band energies (40 atoms, 18 k-points, bands at 2 k-points): 15 min on 8 vCPUs (AMD EPYC).", "Together these used 2.7 vCPU-hours."]}}